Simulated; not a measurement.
{"formula": "Li4Ba", "space_group": "P6_3/mmc", "property": "surface energy and work function", "of": {"face": "(1 0 -1 0)", "termination": "2 Ba, with 4 Li at 1.34 Å beneath it as cut"}, "method": {"name": "r²SCAN on a slab", "program": "dft", "known_error": "In our r²SCAN tests, work functions were 0.2 eV too low on average and up to 0.7 (37 faces of 16 crystals), and five elements' mean surface energies within 21% of measurement; compounds' are untested."}, "notes": ["The surface stress is rough: in our test on one face of a metal, it went from 0.8 to 1.9 N/m with the mesh and the thickness.", "The cut breaks 28.6 Li–Ba (3.84 to 4.11 Å), 4.1 Ba–Ba (4.62 Å) and 4.1 Li–Li (3.22 Å) bonds per nm², for the two new faces together.", "The slab is bare and stoichiometric. A learned potential (PET-OMat) chose its cut and starting positions, from which r²SCAN relaxed it. A reconstruction may have been missed, and no other thickness was tried."], "values": {"surface_energy_J_per_m2": 0.46, "work_function_eV": 2.18, "tensile_surface_stress_averaged_over_directions_N_per_m": 0.1, "outer_atoms_move_out_from_slab_middle_A": {"Ba": -0.17}}, "structure": {"cell": {"a": 10.892, "c": 8.993}, "sites": [["Li", "2a", 0, 0, 0], ["Li", "4f", "1/3", "2/3", 0.0858], ["Li", "6h", 0.9008, 0.8016, 0.25], ["Li", "12k", 0.163, 0.326, 0.0664], ["Ba", "6h", 0.5277, 0.0554, 0.25]], "relaxed_in": "r²SCAN", "starting_structure": "a measured one from the Crystallography Open Database", "slab": {"atoms": 60, "thickness_A": 18.9, "surface_cell": {"a": 8.99, "b": 10.89, "gamma": 90.0}}}, "ground_state": {"method": "r²SCAN", "program": "dft", "energy_above_hull_meV_per_atom": 0, "magnetic_order": "none"}, "notes_on_the_results": {"notes": ["Another cut of this face gives 0.45 J/m², as the mean of its two sides.", "Another cut of this face gives 0.44 J/m², as the mean of its two sides."]}, "run_times": {"this_property": ["The learned potential PET-OMat, first guess at the structure, which DFT may not use (30 atoms): 16 s on 4 vCPUs (AMD EPYC).", "The learned potential PET-OMat, screening and relaxations of candidate slabs, 4 runs: from 30 s (at most 112 atoms, 1 face) to 3.6 min (at most 200 atoms, 4 faces) on 16 vCPUs, summing to 7.8 min.", "r²SCAN relaxation in a fixed cell, 7 runs (60 atoms, cell with vacuum): from 31 s (16 k-points, 5 steps) to 64 s (16 k-points, 4 steps) on 16 vCPUs, summing to 5.8 min.", "r²SCAN single point, 10 runs: from 14 s (30 atoms, 200 k-points) to 52 s (60 atoms, 25 k-points, cell with vacuum) on 16 vCPUs, summing to 6.1 min.", "Together these used 5.3 vCPU-hours.", "These runs were for 7 cuts of its faces together."]}}